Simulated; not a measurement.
{"formula": "PtSnSe", "space_group": "P2_13", "property": "piezoelectric response", "method": {"name": "r²SCAN, from the Berry phases and stresses of strained cells, the Born charges and the vibrations at Γ, at 0 K", "program": "dft", "known_error": "In our tests of r²SCAN on three crystals like wurtzite, d₃₃ was 2 to 20% from the measured one, and a soft crystal's coefficients, or those whose electrons' and atoms' parts largely cancel, can be much further off."}, "notes": ["The coefficients are the independent ones of one domain, in Voigt's notation, with x along a and y in the plane of a and b. e is for a held strain, and d for a free crystal. Both change sign in the inverted crystal.", "The values leave out spin–orbit coupling."], "caution": "Some of these results are doubtful; see the notes after them.", "structure": {"cell": {"a": 6.319}, "sites": [["Pt", "4a", 0.003, 0.003, 0.003], ["Sn", "4a", 0.378, 0.378, 0.378], ["Se", "4a", 0.6221, 0.6221, 0.6221]], "relaxed_in": "r²SCAN", "starting_structure": "a calculated one from the Materials Project"}, "values": {"largest_longitudinal_e_C_per_m2": 0.06, "largest_longitudinal_d_pC_per_N": 0.5, "largest_shear_d_pC_per_N": 0.9, "size_of_hydrostatic_d_pC_per_N": 0.0, "largest_longitudinal_g_mV_m_per_N": 2.0, "largest_thickness_coupling_k2_percent": 0.0, "largest_shear_thickness_coupling_k2_percent": 0.0, "largest_clamped_film_e31f_C_per_m2": 0.06, "largest_harvesting_figure_GPa": 0.01, "e_C_per_m2": {"e14": -0.05}, "d_pC_per_N": {"d14": -0.9}, "elastic_constants_GPa": {"C11": 215, "C12": 67.3, "C44": 53.8}}, "ground_state": {"method": "r²SCAN", "program": "dft", "energy_above_hull_meV_per_atom": 7, "magnetic_order": "none"}, "notes_on_the_results": {"notes": ["The longitudinal e is largest in size along [111], at −0.06 C/m². Of that, +0.30 comes from the electrons with the atoms held, and −0.36 from the atoms' shifts, to which the vibration at 161 cm⁻¹ (52% Se and 40% Sn, by kinetic energy) gives −0.51.", "A plate's most nearly longitudinal thickness vibration has a coupling k² of under 0.1%, however the plate is cut. A shear thickness vibration's k² is under 0.1% in any cut.", "In a film that its substrate holds in the plane, the transverse coefficient e₃₁,f, which is the charge on its faces for a stretch in the plane, is up to 0.06 C/m² in size, with the film's normal along (x, y, z) = (0.41, 0.41, 0.81). With that normal, e₃₁,f is +0.06 C/m² for a stretch along (x, y, z) = (0.71, −0.71, 0.00), against +0.02 for one across that. Of the +0.06, −0.32 comes from the electrons with the atoms held, and +0.38 from the atoms' shifts, to which the vibration at 161 cm⁻¹ (52% Se and 40% Sn, by kinetic energy) gives +0.55. The harvesting figure e₃₁,f²/ε is under 0.1 GPa.", "In size, the largest longitudinal d is 0.5 pC/N, along [111]. The largest voltage coefficient g of a plate with electrodes on its faces, which is d over the free crystal's permittivity, both along its normal, is 2.0 mV m/N, along [111]. The largest shear coefficient of any cut is 0.9 pC/N in size, with the field along [001], and the shear in the plane normal to the field. The crystal isn't polar, so an equal pressure on all sides gives no polarisation.", "No total e here reaches 0.1 C/m², and two programs' values can differ by 0.02 C/m², so e and the figures that follow from it are rough.", "The remaining notes are on the crystal's structure and ground state.", "The crystal lies 7 meV per atom above another structure of this formula, one built by analogy with a form of PtGeSe, in space group Pca2_1.", "At its size, the gap in r²SCAN is typically 20 to 40% too narrow, by our tests, and can be under half the real one."]}, "run_times": {"this_property": ["r²SCAN DFPT Γ-point phonons, permittivity and Born charges with their ground state (12 atoms, 5×5×5 k-mesh, further k-points of its own for the field's response): 5.3 min on 4 vCPUs (Intel Xeon 6975P-C).", "r²SCAN single point with Berry-phase polarisation, 3 runs (12 atoms, 7×7×7 k-mesh): 36 s to 1.7 min each on 4 vCPUs (Intel Xeon), summing to 3.3 min.", "Together these used 34 vCPU-minutes."]}}